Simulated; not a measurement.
{"material": "amorphous SrTiO₃", "defect": "In in place of Sr", "method": "These results are calculated by density functional theory, in the hybrid HSE06 unless a key names another functional. The film is modelled by 6 periodic cells, with no surface, which were chosen from 8 for a low energy and a wide gap. First the learned potential PET-MAD-S 1.6 quenched them from the melt at about 60 K/ps, with springs to keep hot anions from pairing. r²SCAN then aged each by keeping whichever of over 100 local disturbances lowered it, and r²SCAN+rVV10 relaxed it to zero stress. Plain r²SCAN then relaxed its atoms once more. Each site is a random Sr atom of a cell. The film only relaxes about the defect, and isn't melted or annealed with it, so an impurity that was there during growth may be bonded otherwise. Our plane-wave PAW DFT code relaxed each charge at fixed volume and spin, first in r²SCAN (500 eV) from distorted starts and from the neighbouring charges' structures, and then in HSE06 (450 eV) from the best of those, at Γ. Spin–orbit coupling and zero-point motion are left out. Charged cells have Kumagai and Oba's correction, and vertical levels that of Gake et al., both in our own code, with the film's dielectric constants from perturbation theory in r²SCAN, at Γ in one to three of its cells.", "known_error": "In our tests, mostly on vacancies, H and main-group guests in oxides and nitrides, a site's thermodynamic level in HSE06 moved by 0.05 eV in VASP at the same structures (root mean square), by 0.2 in a cell four times as large, and by 0.2 with 60% more starts, which moved a mean of six sites by 0.1. Most hardly moved, and a few by 1 eV or more. Those starts moved HSE06's vertical levels by 0.4 eV, and formation energies in both HSE06 and r²SCAN by 0.2, apart from two sites in Si₃N₄. Where we compared them, HSE06's gaps of such cells lay from about 1.5 eV under measured ones (SiO₂ and AlN) to about 1 over (Nb₂O₅), so whether a level near an edge is in a real film's gap isn't settled.", "check_against_measurements": "In HSE06, eleven vertical levels in amorphous oxides were 0.9 eV from measured absorption, photoemission and detrapping energies (root mean square), which misses our bar of 0.6, though an absorption also has the attraction that these leave out. The error in a change was 1.2 eV, against 2.1 for predicting none. HSE06's thermodynamic levels in two silicate glasses failed against redox potentials in melts: under 80% of pairs were in order, and changes were worse than predicting none. A melt compensates each charge and these cells don't, and the errors follow the defect's charge, by about 1 eV for each unit.", "definitions": "A level is the Fermi level at which two relaxed charges are equal in energy, whatever barrier lies between them. A vertical level keeps the atoms of its first charge, and has no attraction between electron and hole. Each method's edges are its own highest filled and lowest empty levels of the same cell with nothing added. They can be tail states, and they and the film's own traps can lie on the miscoordinated atoms that a fast quench leaves. U is the level at which a charge gains an electron less that at which it loses one. It is given only at sites where every carrier is on or beside the defect, and the spin on the In changes in both steps with no bond between anions made or broken, so its mean needn't be the difference of the mean levels. A carrier counts as spread if under about half of it lies in a sphere of 15 atoms' volume. So small a cell can't hold a shallow, hydrogen-like state. A state with no unpaired electron is spin-restricted. Each method has its own state of each charge, which is the lowest that it found, except that one with a spread carrier has to be 0.7 eV lower to count, and one with a carrier trapped elsewhere 0.5 eV. Charges that weren't tried can be lower, as the film itself can trap further carriers. A bond is any contact within 0.45 Å of the covalent radii's sum that no third atom bridges at over 80°. Formation energies have the Fermi level at the method's own valence edge, and exchange atoms with tetragonal In and fcc Sr. They leave out what the glass itself gained, where undoing the defect shows a gain. If the In held all the change, its formal valence would be the charge plus 2. An atom's spin or share is that in its Voronoi cell.", "charges_tried": ["+1", "0", "−1"], "site": "6 of 6", "place_angstrom": [2.36, 1.96, 3.14], "bonds_of_the_Sr_that_was_there_in_r2scan": "O at 2.47, O at 2.48, O at 2.49, O at 2.52, O at 2.52, O at 2.69 Å", "the_host_cells_atoms_by_number_of_bonds_in_r2scan": {"O": {"3": 15, "4": 42, "5": 6}, "Sr": {"6": 11, "7": 8, "8": 1, "9": 1}, "Ti": {"4": 4, "5": 14, "6": 3}}, "structure_before_relaxing_made_from_the_r2scan_host": {"lattice_angstrom": [[11.464, -0.147, -0.447], [-0.154, 11.948, -0.421], [-0.447, -0.413, 11.428]], "positions_angstrom": {"O1": [4.31, 3.38, 9.36], "O2": [9.69, 2.87, 1.45], "O3": [8.08, 9.52, 4.26], "O4": [0.43, 6.87, 7.25], "O5": [6.58, 5.36, 3.87], "O6": [7.07, 0.87, 1.46], "O7": [7.52, 3.92, 6.36], "O8": [5.19, -0.93, 2.92], "O9": [7.19, 2.65, 3.82], "O10": [8.88, 6.12, 5.21], "O11": [7.05, 2.69, 9.05], "O12": [3.0, 1.27, 5.42], "O13": [4.78, 1.73, 2.46], "O14": [0.93, 8.01, 1.34], "O15": [8.18, -0.38, 10.66], "O16": [4.66, 0.26, 7.65], "O17": [10.14, 4.43, 7.77], "O18": [1.79, -0.39, 3.72], "O19": [7.83, 6.13, 10.12], "O20": [3.42, 10.36, 5.35], "O21": [0.75, 3.83, 2.87], "O22": [0.67, 9.39, 8.2], "O23": [5.13, 7.46, 9.71], "O24": [3.5, 4.39, 2.93], "O25": [7.54, 9.97, 1.96], "O26": [10.21, 2.98, 10.03], "O27": [7.76, 8.87, 10.9], "O28": [2.24, 0.09, 9.33], "O29": [3.18, 11.22, 0.6], "O30": [6.79, 10.86, 7.37], "O31": [3.06, 5.73, 0.04], "O32": [0.88, 8.82, 4.51], "O33": [1.3, 3.81, 8.76], "O34": [4.83, 3.07, 6.74], "O35": [3.97, 6.83, 6.81], "O36": [10.84, 1.75, 5.72], "O37": [5.46, 8.34, 3.36], "O38": [3.59, 8.27, 0.69], "O39": [1.95, 7.58, 9.74], "O40": [10.67, 0.25, 8.13], "O41": [9.93, 7.79, 8.66], "O42": [2.42, 6.94, 3.24], "O43": [9.62, 3.89, 3.94], "O44": [1.74, 13.85, 0.25], "O45": [2.19, 4.71, 5.31], "O46": [6.28, 3.77, 1.0], "O47": [10.16, 11.2, 3.99], "O48": [0.96, -0.41, 6.83], "O49": [0.28, 11.16, 10.4], "O50": [0.02, 6.1, 3.89], "O51": [5.96, 10.94, -0.27], "O52": [9.46, 11.41, 1.33], "O53": [9.42, 10.22, 6.47], "O54": [11.48, 5.94, 9.88], "O55": [5.78, 5.48, 8.02], "O56": [9.65, 5.66, 1.39], "O57": [6.95, 8.0, 7.32], "O58": [5.99, 10.86, 4.99], "O59": [8.29, 12.49, 5.51], "O60": [6.77, 7.04, 0.91], "O61": [4.46, 1.14, -0.2], "O62": [4.41, 9.28, 7.78], "O63": [10.13, 8.52, 2.48], "Sr64": [3.89, 3.49, 0.31], "Sr65": [10.22, 7.59, -0.14], "Sr66": [6.01, 0.56, 9.74], "Sr67": [8.29, 5.99, 7.67], "Sr68": [3.59, 9.28, 10.15], "Sr69": [4.72, 6.38, 1.99], "Sr70": [8.01, 7.13, 2.96], "Sr71": [2.77, 2.01, 7.79], "Sr72": [3.09, 5.48, 8.91], "Sr73": [3.0, 9.61, 2.59], "Sr74": [2.31, 8.43, 6.42], "Sr75": [10.79, 1.31, -0.15], "Sr76": [4.66, 5.04, 5.36], "Sr77": [9.36, 1.48, 3.55], "Sr78": [5.55, 1.36, 5.23], "Sr79": [10.24, 8.23, 5.43], "Sr80": [8.5, 9.7, 8.68], "Sr81": [-0.11, 4.65, 6.13], "Sr82": [9.02, 2.29, 7.72], "Sr83": [8.36, 4.29, -0.25], "Ti84": [6.25, 9.88, 3.34], "Ti85": [-0.22, 4.34, 9.6], "Ti86": [1.97, 5.11, 3.6], "Ti87": [6.66, 7.31, 10.78], "Ti88": [2.22, 7.31, 0.08], "Ti89": [5.35, 7.49, 7.83], "Ti90": [0.61, 7.66, 3.21], "Ti91": [0.2, 7.6, 8.84], "Ti92": [10.5, 12.01, 5.73], "Ti93": [10.42, 4.31, 2.32], "Ti94": [2.57, 0.51, -0.16], "Ti95": [5.1, 0.06, 1.31], "Ti96": [4.94, 10.64, 6.63], "Ti97": [9.34, 10.14, 2.73], "Ti98": [2.25, -0.34, 5.41], "Ti99": [7.82, 10.8, 5.8], "Ti100": [5.7, 3.65, 8.21], "Ti101": [0.48, 11.2, 8.55], "Ti102": [7.86, 11.07, 0.25], "Ti103": [7.96, 4.55, 4.74], "Ti104": [6.44, 2.46, 2.19], "In105": [2.36, 1.96, 3.14]}}, "gap_in_hse06_ev": 4.64, "gap_in_r2scan_ev": 3.29, "levels": [{"charges": "+1/0", "above_valence_edge_in_hse06_ev": 3.62, "below_conduction_edge_in_hse06_ev": 1.02, "above_valence_edge_in_r2scan_ev": 2.85}, {"charges": "0/−1", "above_valence_edge_in_hse06_ev": 2.49, "below_conduction_edge_in_hse06_ev": 2.15, "above_valence_edge_in_r2scan_ev": 1.81}, {"charges": "+1/−1", "above_valence_edge_in_hse06_ev": 3.05, "below_conduction_edge_in_hse06_ev": 1.58, "above_valence_edge_in_r2scan_ev": 2.33}], "vertical_levels": [{"from_charge": "0", "to_charge": "+1", "above_valence_edge_in_hse06_ev": 1.8, "below_conduction_edge_in_hse06_ev": 2.84}, {"from_charge": "0", "to_charge": "−1", "above_valence_edge_in_hse06_ev": 4.15, "below_conduction_edge_in_hse06_ev": 0.49}, {"from_charge": "−1", "to_charge": "0", "above_valence_edge_in_hse06_ev": 0.77, "below_conduction_edge_in_hse06_ev": 3.87}], "u_by_charge_in_hse06_ev": {"0": -1.14}, "states_in_hse06": [{"charge": "+1", "unpaired_electrons": 0, "lowest_of_the_charges_tried_at_fermi_levels": "below 3.05 eV", "formation_energy_in_r2scan_ev": 2.35, "correction_included_in_hse06_ev": 0.08, "bonds_of_the_added_In": "O at 2.19, O at 2.21, O at 2.23, O at 2.25, O at 2.26, O at 2.29 Å", "unpaired_electrons_tried_in_either_method": [0], "starts": {"HSE06": 1, "r²SCAN": 7}, "largest_force_ev_per_angstrom": 0.037, "relaxed_positions_of_atoms_that_moved_over_0.15_angstrom": {"O8": [5.13, -1.05, 2.84], "O12": [3.06, 1.53, 5.27], "O18": [1.89, -0.03, 3.55], "O20": [3.34, 10.56, 5.28], "O21": [0.81, 3.46, 3.2], "O24": [3.44, 4.07, 2.98], "O28": [2.22, 0.27, 9.4], "O32": [0.98, 8.7, 4.39], "O42": [2.49, 6.67, 3.27], "O44": [1.87, 13.84, 0.55], "O45": [2.25, 4.67, 5.48], "O48": [1.04, -0.26, 6.71], "O50": [0.16, 5.85, 3.86], "Sr73": [2.84, 9.74, 2.47], "Sr78": [5.67, 1.46, 5.33], "Ti86": [1.97, 4.87, 3.78], "Ti90": [0.8, 7.43, 3.19], "Ti98": [2.29, -0.09, 5.29], "In105": [2.55, 2.02, 3.09]}}, {"charge": "0", "unpaired_electrons": 1, "carriers": "on or beside the defect", "formation_energy_in_r2scan_ev": 5.2, "bonds_of_the_added_In": "O at 2.23, O at 2.31, O at 2.35, O at 2.40 Å", "atoms_with_most_spin": [{"atom": "In105", "spin": 0.48}], "unpaired_electrons_tried_in_either_method": [1], "starts": {"HSE06": 2, "r²SCAN": 12}, "largest_force_ev_per_angstrom": 0.019, "relaxed_positions_of_atoms_that_moved_over_0.15_angstrom": {"O18": [1.89, -0.28, 3.66], "O21": [0.73, 3.93, 2.69], "O44": [1.8, 13.78, 0.44], "In105": [2.49, 1.82, 3.15]}}, {"charge": "−1", "unpaired_electrons": 0, "carriers": "on or beside the defect", "lowest_of_the_charges_tried_at_fermi_levels": "above 3.05 eV", "formation_energy_in_r2scan_ev": 7.01, "correction_included_in_hse06_ev": 0.12, "bonds_of_the_added_In": "O at 2.24, O at 2.38, Sr at 3.61 Å", "unpaired_electrons_tried_in_either_method": [0, 2], "starts": {"HSE06": 1, "r²SCAN": 29}, "largest_force_ev_per_angstrom": 0.023, "relaxed_positions_of_atoms_that_moved_over_0.15_angstrom": {"O1": [4.44, 3.22, 9.2], "O12": [2.78, 1.1, 5.47], "O18": [1.73, -0.61, 3.75], "O21": [0.76, 4.37, 2.4], "O22": [0.82, 9.35, 8.29], "O24": [3.62, 4.57, 2.96], "O34": [4.91, 2.96, 6.58], "O48": [0.86, -0.59, 6.84], "O50": [-0.1, 6.29, 3.97], "Sr64": [3.64, 3.42, 0.76], "Sr66": [5.91, 0.7, 9.78], "Sr72": [3.28, 5.35, 9.09], "Sr74": [2.35, 8.28, 6.41], "Sr78": [5.23, 1.24, 4.93], "Ti98": [2.15, -0.58, 5.46], "Ti100": [5.79, 3.57, 8.06], "In105": [1.49, 1.61, 3.53]}}]}